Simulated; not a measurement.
{"formula": "Y2Fe", "space_group": "I4/mmm", "property": "Bader charges", "method": {"name": "r²SCAN+rVV10, with Bader's analysis of the density", "program": "our DFT code", "known_error": "In our tests on over 100 crystals, our DFT code's and VASP's mean charges of an element differed by 0.01 e in the median, and by about 0.3 e at most, in perchlorates, where our DFT code's match a calculation with all the electrons."}, "notes": ["A Bader charge is not an oxidation state: in a salt it's usually smaller, and in an alloy it also counts how the atoms share the space.", "Our own script averages the atoms' charges, and gives any maximum of the density on a bond between two like atoms of a non-metal or metalloid to those atoms.", "Electrons between the atoms, as in an electride, count as an atom's unless the density has a maximum there.", "The remaining notes are on the crystal's structure and ground state.", "r²SCAN puts the magnetic metals Cr, Fe and Co too low in energy beside many of their compounds, so one that has been made can seem unstable, most of all where that element is among its competing phases.", "r²SCAN+rVV10 can give a metal moments that are too large, or that the real one lacks, and can choose the wrong order."], "caution": "The crystal's structure or ground state is in some doubt; see the notes after the results.", "values": {"mean_charges_e": {"Y": 0.98, "Fe": -1.96}, "mean_basin_volumes_Å3": {"Y": 22.6, "Fe": 30.1}}, "structure": {"cell": {"a": 3.394, "c": 13.058}, "sites": [["Y", "4e", 0, 0, 0.3668], ["Fe", "2a", 0, 0, 0]], "relaxed_in": "r²SCAN+rVV10", "starting_structure": "a calculated one from the Alexandria database"}, "ground_state": {"method": "r²SCAN+rVV10", "program": "our DFT code", "energy_above_hull_meV_per_atom": 178, "magnetic_order": "antiferromagnetic", "kind_of_order_is_decided_in_this_method": false}, "notes_on_the_results": {"notes": ["The remaining notes are on the crystal's structure and ground state.", "The magnetic order is undecided, since the lowest states are too close to rank with confidence."]}, "run_times": {"this_property": ["Our DFT code, r²SCAN+rVV10 single point with Bader charges (6 atoms, 1,600 k-points, spin-polarised): 3.0 min on 16 vCPUs (Intel Xeon)."]}}